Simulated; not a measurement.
{"formula": "BaMgCu", "space_group": "I4/mmm", "property": "orbital make-up of the electronic states", "method": {"name": "r²SCAN, with Löwdin's projections of the states", "program": "our DFT code", "known_error": "In our tests on 61 crystals, our DFT code and VASP agreed within 0.05 eV on a centre and 1 point on a share nine times in ten, but another choice of orbitals often changes a share by 10 to 60% of itself, and typically moves a centre by 0.1 eV, or by 0.3 for an early metal's d and 0.7 for a metal's p."}, "notes": ["Our DFT code projects the states on free atoms' orbitals, made orthogonal by Löwdin's method, and our own script averages over energy, so counts and shares are approximate.", "A shell's centre is the mean energy of the middle 80% of its filled states, over all its element's atoms, and its marks are the means around their 10% and 90% points. Its count includes its share of the bonds, so a formally empty shell has one too.", "Energies are from the Fermi level, and states are counted down to −12 eV, or −17 for Ba 5p. A shell may have gaps between its marks, so its centre is a mean and needn't be a level. Weight in a distant band can pull a mark far out, and the centre too.", "Densities of states are of both spins, and are converged to about 5%, except beside narrow peaks and in dips. Those at the Fermi level are averaged over about 0.1 eV, so beside a steep edge they take in its tail.", "The empty d shell of Ba is projected on for the shares, and not for the counts.", "The d shell of Ba is wide enough to take in part of the neighbours' states, so its weight at the Fermi level can be too high.", "These states are calculated without spin–orbit coupling, which would split Ba 5p."], "caution": "Some of these results are doubtful; see the notes after them.", "structure": {"cell": {"a": 4.389, "c": 19.508}, "sites": [["Ba", "4e", 0, 0, 0.1563], ["Mg", "4c", 0, 0.5, 0], ["Cu", "4e", 0, 0, 0.4191]], "relaxed_in": "r²SCAN", "starting_structure": "a calculated one from the Alexandria database"}, "values": {"filled_shells": {"Ba 5p": {"electrons_per_atom": 6.0, "centre_eV": -14.22, "lower_mark_eV": -14.4, "upper_mark_eV": -14.1}, "Cu 3d": {"electrons_per_atom": 9.9, "centre_eV": -2.89, "lower_mark_eV": -3.2, "upper_mark_eV": -2.5}}, "states_at_the_fermi_level_per_eV_per_atom": 0.81, "mean_states_per_eV_per_atom_in_ranges_from_the_fermi_level": {"−1.5 to 0 eV": 0.48, "−0.3 to 0 eV": 0.89, "0 to 0.3 eV": 0.7, "0 to 1.5 eV": 0.83}, "shares_at_the_fermi_level_percent": {"Ba 5d": 54, "Cu 3d": 3, "the rest": 43}, "states_at_the_fermi_level_per_eV_per_atom_of_its_element": {"Ba 5d": 1.31, "Cu 3d": 0.066}}, "ground_state": {"method": "r²SCAN", "program": "our DFT code", "energy_above_hull_meV_per_atom": 84, "magnetic_order": "none"}, "notes_on_the_results": {"notes": ["Within 1.5 eV of the Fermi level the density of states, per eV and atom and averaged over about 0.1 eV, is highest (1.06) at +1.45 eV. Within 1.5 eV of the Fermi level it is lowest (0.23) at −1.15 eV.", "The rest of the states lies in shells that aren't named, such as most elements' outer s, or in no orbital, as between the atoms. At the Fermi level it is so large that the named shells are a poor description. Most metals' empty p shells aren't projected on, so their neighbours' counts and shares take in part of that weight."]}, "run_times": {"this_property": ["Our DFT code, r²SCAN single point with density of states, 2 runs (6 atoms, 8×8×8 k-mesh, 15×15×15 k-mesh for the density of states): 18 to 26 s each on 16 vCPUs (AMD EPYC).", "Of these, the runs added for the analysis of the shells (methods run: r²SCAN) used 4.8 vCPU-minutes.", "Of these, the runs added for the analysis of the Fermi level (methods run: r²SCAN) used 6.9 vCPU-minutes.", "A calculation may also rest on runs that weren't added for it."]}}